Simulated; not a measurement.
{"formula": "TlAuPaTe4", "space_group": "P2_1/m", "property": "electric field gradients and quadrupole couplings", "method": {"name": "r²SCAN+rVV10", "program": "dft", "known_error": "These runs use's own PAW data, which differ from the ground state's."}, "notes": ["The gradients are for atoms at rest. Vzz is the tensor's principal value of largest size. A coupling is the size of eQVzz/h, for the isotope's tabulated quadrupole moment Q (Stone, IAEA, INDC(NDS)-0833, 2021). A site's number counts its element's sites in the structure's order.", "Spin–orbit coupling is left out, which can move the gradients at and beside Tl, Au, Pa and Te. In our tests it moved some heavy elements' by next to nothing, and Bi's in Bi₂Se₃ by over half.", "We haven't compared a gradient at Tl with measurement, so the known error doesn't cover it.", "The remaining notes are on the crystal's structure and ground state.", "Few compounds of Pa have been made, so a missing competing phase is likelier than usual.", "DFT can miss strong correlation in the 5f bands of protactinium, so the real states at the Fermi level may be quite different."], "caution": "Some of these results are doubtful; see the notes after them.", "values": {"sites": {"Tl": {"Vzz_1e21_V_per_m2": 9.18, "asymmetry": 0.4}, "Au": {"Vzz_1e21_V_per_m2": -18.0, "asymmetry": 0.77, "Vzz_axis": "towards a neighbouring Te", "isotope": "197Au", "quadrupole_coupling_size_MHz": 238, "highest_NQR_line_MHz": 130}, "Pa": {"Vzz_1e21_V_per_m2": null}, "Te1": {"Vzz_1e21_V_per_m2": 34.9, "asymmetry": 0.2}, "Te2": {"Vzz_1e21_V_per_m2": 19.3, "asymmetry": 0.57}, "Te3": {"Vzz_1e21_V_per_m2": 41.8, "asymmetry": 0.42}}}, "structure": {"cell": {"a": 7.567, "b": 6.232, "c": 9.784, "beta": 111.84}, "sites": [["Tl", "2e", 0.2161, 0.25, 0.0576], ["Au", "2e", 0.7237, 0.25, 0.6881], ["Pa", "2e", 0.2781, 0.25, 0.5646], ["Te", "2e", 0.5578, 0.25, 0.8821], ["Te", "2e", 0.5572, 0.25, 0.3912], ["Te", "4f", 0.0369, 0.508, 0.7087]], "relaxed_in": "r²SCAN+rVV10", "starting_structure": "a calculated one from the Alexandria database"}, "ground_state": {"method": "r²SCAN+rVV10", "program": "dft", "energy_above_hull_meV_per_atom": 32, "magnetic_order": "none"}, "notes_on_the_results": {"notes": ["In 10²¹ V/m², Vzz comes out as +20.3 (asymmetry 0.50) at Pa. That isn't given as a value, since the f shell may be partly filled, and this calculation can't be relied on for which of its orbitals are filled.", "By Löwdin's projections in the DFT code, Au's d orbitals hold 9.67 electrons, and dxy + dx²−y² − (dxz + dyz)/2 − dz² is +0.03, with z along the axis of Vzz. These counts move charge from anions to cations, so they compare only between sites with like neighbours, and to about 0.03 electron. A positive imbalance makes Vzz more positive, but uneven p orbitals, which aren't counted, often outweigh it.", "The gradient at Au is less sure than the known error says. Those of linear gold(I) were 11 to 38% too small, and those of square-planar gold(III) up to 1.9 mm/s off, most of all where the measured one is near zero.", "At Tl, Te1, Te2 and Te3, a coarser mesh of k-points may change the gradient by up to a quarter, or by 0.04 × 10²¹ V/m² where it is small.", "The remaining notes are on the crystal's structure and ground state.", "Spin–orbit coupling takes the ground state's density of states at the Fermi level from 0.23 to 0.39 per eV per atom."]}, "run_times": {"this_property": ["r²SCAN+rVV10 single point with electric field gradients (14 atoms, 490 k-points): 1.9 min on 16 vCPUs (Intel Xeon).", "r²SCAN+rVV10 single point with electric field gradients on a coarser k-mesh as a check (14 atoms, 216 k-points): 3.0 min on 4 vCPUs (Intel Xeon).", "r²SCAN+rVV10 single point (14 atoms, 216 k-points): 88 s on 16 vCPUs (Intel Xeon).", "Together these used 66 vCPU-minutes."]}}